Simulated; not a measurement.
{"formula": "CaN2", "space_group": "I4/mmm", "property": "optical response and colour of a metal", "method": {"name": "r²SCAN", "program": "dft", "known_error": "In our tests on 21 metals, its reflectance near 633 nm missed the measured one by 4 percentage points in the median, but by 19 to 28 in copper, TiN and AuAl₂, and in an earlier test by 38 in VN."}, "notes": ["The spectrum is that of independent particles, without local fields or spin–orbit coupling. The free electrons' damping isn't calculated, but taken as 0.1 eV. The transitions between bands are smeared by 0.1 eV, and their lifetimes, which would smooth peaks and dips, are left out.", "A reflectance is a flat surface's at normal incidence, and the colour is that of its mirror reflection in daylight. They and ε are means over polarisations. The film is free-standing and has that mean ε, and the sunlight is AM1.5G. The sphere is far smaller than the wavelength, and a value for a range is a mean over photon energy. The dip is the lowest clear local minimum from 390 to 750 nm, and its place is only rough.", "These are the figures of the magnetic order that is given, and can change much with that order. The plasma energy and colour can be far off if the moments are false."], "caution": "Some of these results are doubtful; see the notes after them.", "structure": {"cell": {"a": 3.603, "c": 5.96}, "sites": [["Ca", "2a", 0, 0, 0], ["N", "4e", 0, 0, 0.3943]], "relaxed_in": "r²SCAN", "starting_structure": "a calculated one from the Materials Project"}, "values": {"unscreened_plasma_energy_of_free_electrons_eV": null, "polarisation_of_plasmon_and_onset": "none, as they are those of the mean ε", "lowest_plasmon_eV": null, "interband_onset_eV": 0.48, "reflectance_percent": {"450 nm": 58, "550 nm": 47, "633 nm": 62, "650 nm": 63}, "permittivity_at_633_nm": {"ε1": -10, "ε2": 10}, "dip_in_reflectance": {"wavelength_nm": 530, "reflectance_percent": 45}, "interband_ε2": {"0.5 eV": 1.6, "0.75 eV": 8.8, "1 eV": 14, "1.25 eV": 19, "1.5 eV": 39, "2 eV": 9.3, "3 eV": 1.3, "5 eV": 1.7}, "plasmonic_quality_−ε1/ε2_at_633_nm": 0.97, "colour_CIELAB": {"L*": 78, "a*": 10, "b*": -4, "C*": 11}, "sunlight_absorbed_by_an_opaque_piece_percent": 48, "daylight_through_a_10_nm_film_percent": 49, "width_of_hyperbolic_range_eV": 0.51, "absorption_of_a_small_sphere_in_water_um2_per_um3": {"400 to 700 nm": 42, "700 to 1350 nm": 4.7}, "mean_interband_ε2_from_800_to_2500_nm": 17}, "ground_state": {"method": "r²SCAN", "program": "dft", "energy_above_hull_meV_per_atom": 0, "magnetic_order": "antiferromagnetic"}, "notes_on_the_results": {"notes": ["In this method it is a semimetal, whose few free carriers depend on how the Fermi level is smeared. Their plasma energy comes out about 1.0 eV (0.7 across c and 1.5 along c), which is too rough to count as a value, and the plasmon gets none either.", "Up to 8 eV, the mean ε₂ of the transitions between bands has local peaks of 39 at 1.5 eV, 2.6 at 5.3 eV and 3.5 at 7.7 eV. It first reaches 1 at 0.48 eV.", "At 633 nm, by axis, ε is −4.5 + 6.7i across c and −21 + 18i along c. Depending on the polarisation, it reflects 55% across c and 78% along c, a contrast of 23 points.", "Between 0.5 and 5 eV, a small sphere of it in water absorbs with its most prominent peak at 3.25 eV, where its cross-section for each volume is 171 μm² per μm³ and ε is −3.5 + 0.73i for the polarisation that absorbs most. The sphere's plasmon needs ε₁ near −3.5 and a small ε₂.", "From 3.41 eV to 3.92 eV the crystal is hyperbolic: ε₁ is negative for one polarisation and positive for another, and in both larger in size than ε₂. The loss matters least at 3.65 eV, where ε is 1.2 + 0.25i across c and −1.3 + 0.29i along c. Its lower end is set by the positive ε₁, where ε is 0.46 + 0.46i across c. Its upper end is set by the negative ε₁, where ε is −0.14 + 0.17i along c.", "The remaining notes are on the crystal's structure and ground state.", "Only some starts reach its moments, and DFT often gives such a metal moments that the real one lacks, so this one's may not be real.", "The ground state's bands, in r²SCAN, touch or overlap only slightly, and that functional can close a real gap."]}, "run_times": {"this_property": ["r²SCAN single point with independent-particle optics (6 atoms, 1,210 k-points, 36 empty bands, spin-polarised): 39 min on 4 vCPUs (Intel Xeon)."]}}